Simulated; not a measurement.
{"subject": "AlN with Sc on 2.78% of the Al sites (1.3×10²¹ cm⁻³)", "series": ["Dopants on 2.78% of the Al sites of AlN (1.3×10²¹ cm⁻³)", "Sc on Al in AlN"], "host": {"name": "AlN", "space_group": "P6_3mc", "conventional_vectors_ang": {"a": [3.107, 0.0, 0.0], "b": [-1.554, 2.691, 0.0], "c": [0.0, 0.0, 4.979]}, "about": "Its lattice was relaxed beforehand in our DFT code, with r²SCAN.", "conduction_edge_at": "Γ", "valence_edge_at": "Γ"}, "cell": {"about": "One neutral dopant in a periodic cell with the undoped lattice, so the dopants form an ordered array, all of them substitutional, with no pairs, clusters or compensating defects. It doesn't show whether so much can be dissolved, or how much of it would be active in a real sample. In particular, one neutral dopant can't form a negative DX centre by taking another's electron.", "formula": "Al35N36Sc", "nearest_dopants_apart_ang": 9.3, "vectors_ang": [[4.661, -8.072, 0.0], [-9.321, 0.0, 0.0], [0.0, 0.0, -9.958]]}, "structure": {"method": "r²SCAN in VASP 6.6.1 (our patched build), on a k-mesh of 3×3×3, through Γ, with our own optimiser. PBEsol first relaxed 6 starts with no symmetry in a cell of 72 atoms: the dopant on its site, with its neighbours moved out or in, with a bond broken in either of two ways, and shaken. r²SCAN then relaxed the lowest few there, each with the symmetry that it nearly had, and the best once more with no symmetry and a bond stretched. A form with less symmetry is taken only if it's lower by about 0.03 eV. In r²SCAN, a dopant whose valence differs from the replaced atom's began with a moment, and unless one is given lost it, or was lower without it. A hybrid's own relaxation, which wasn't run, might trap a carrier that this leaves free.", "site": "Al site, beside 4 N", "point_group": "3m", "keeps_the_site's_symmetry": true, "dopant's_move_ang": 0.05, "bonds_ang": ["N 2.034", "N 2.034", "N 2.034", "N 2.077"], "the_replaced_atom's_bonds_ang": ["N 1.888", "N 1.888", "N 1.888", "N 1.900"], "atoms_near_the_dopant_ang": ["Sc 0.000 0.000 0.000", "N 1.684 -0.972 -0.595", "N -1.684 -0.972 -0.595", "N 0.000 1.945 -0.595", "N 0.000 0.000 2.077", "N 0.000 0.000 -2.983", "Al 1.586 -0.916 -2.468", "Al -1.586 -0.916 -2.468", "Al 0.000 1.831 -2.468", "Al -3.135 -0.007 0.049", "Al 3.134 -0.007 0.049", "Al 1.574 -2.711 0.049", "Al -1.574 -2.711 0.049", "Al -1.561 2.718 0.049", "Al 1.561 2.718 0.049", "Al 1.563 -0.902 2.578", "Al -1.563 -0.902 2.578", "Al 0.000 1.805 2.578", "N 0.000 -3.585 -0.539", "N -3.104 1.792 -0.539", "N 3.104 1.792 -0.539", "N -3.105 -0.002 1.952", "N 3.105 -0.002 1.952", "N 1.554 -2.688 1.952", "N -1.554 -2.688 1.952", "N -1.551 2.690 1.952", "N 1.551 2.690 1.952"]}, "lattice_strain": {"method": "r²SCAN in VASP 6.6.1 (our patched build): the doped cell's stress, less the undoped cell's and corrected for the plane waves' cutoff and the forces left on its atoms, over the host's stiffness. This is the strain that would free the cell, to first order, averaged over the dopant's orientations. It includes the free carriers' own effect. The bands below are at the undoped lattice, and the gap's further change is the undoped host's under this strain, in r²SCAN.", "known_error": "Against measured lattices, for 17 dopants in Si, Ge, diamond, GaAs, GaSb and two oxides, the median error in the strain over the dopants' density was 0.25 Å³, or 9%, with every sign right, which passed our check. In those oxides, Nb's in SrTiO₃ was 1% too large, and Sn's in In₂O₃ 37% too small. It has no layered host.", "mean_linear_strain_percent": 0.33, "by_axis_percent": {"across c": 0.402, "along c": 0.186}, "linear_strain_over_the_dopants'_density_ang3": 2.47, "gap's_further_change_eV": -0.102}, "bands": {"method": "Each method is a self-consistent run in VASP 6.6.1 (our patched build) on the structure above, with a Gaussian smearing of 0.08 eV and no spin–orbit coupling. Our own script unfolds its orbitals by projecting them on the host's Bloch states. A doped cell's band edge is where most of the weight of the host's edge state has gone, so the dopant's own states may lie in the gap beyond it. Where the dopant splits degenerate states, an edge or valley is the mean of those that fold onto one k-point of the cell. Changes are from the same cell with no dopant, and an edge's own shift is against the mean potential at the cores of the host's atoms beyond the dopant's neighbours. A share on an atom is that of the weight within all the atoms' spheres. Carriers count as free where over half of their orbital (or 35%, if that gives a whole number of them) lies on the host's few states nearest the edge, or nearly all on its nearest dozen, and the edge itself holds some. Two filled orbitals that share one such state evenly count as one. The plane waves reach 430 eV, with the PAW files Al_GW, N_GW and Sc_sv. Levels are from the doped cell's valence edge, and their ranges are over the k-points that were run. The dopant's own are the states with over a quarter of their weight on it, within the energies that were looked at.", "known_error": "For 11 isovalent dopants in tetrahedral hosts and In₂O₃, HSE06's change of gap, with the lattice free, always had the measured sign, and a median error of 0.02 eV, or 18% (15 to 34% in the meta-GGAs). It missed our check on the differences between one host's dopants. In our tests on F in ZnO and Al in Si, a cutoff of 620 eV with finer grids moved the meta-GGAs' change of gap, Fermi level and mass by at most 1%. For Al in 54 atoms of Si, a finer k-mesh moved HSE06's by 3%, 1% and under 1%. The array's shape matters. For 147 dopants in two shapes of cell, scaled to one concentration, r²SCAN's change of gap differed by a median of 0.012 eV (28% of it), and for one in ten by over 0.04 eV, or more than its own size.", "HSE06, a screened hybrid": {"k_mesh": "2×2×2, shifted off Γ", "spin": "It was run without spin.", "outcome": "It gives no free carriers.", "undoped_gap_eV": 5.582, "gap_change_eV": 0.054, "conduction_edge": {"shift_eV": 0.005, "weight_kept_percent": 99, "on_the_dopant_percent": 0.6}, "valence_edge": {"shift_eV": -0.049, "weight_kept_percent": 99, "on_the_dopant_percent": 1.0}, "gap_between_the_cell's_filled_and_empty_bands_at_the_k_points_run_eV": 5.637, "dopant's_own_levels": [{"shell": "d", "lies": "in the conduction band", "mean_eV": 6.42, "range_eV": [6.02, 6.73], "filled_percent": 0, "on_the_dopant_percent": 58}], "energies_looked_at_eV": [-1.2, 9.1]}, "r²SCAN, a meta-GGA": {"k_mesh": "6×6×6, shifted off Γ", "spin": "It was run without spin.", "outcome": "It gives no free carriers.", "undoped_gap_eV": 4.882, "gap_change_eV": 0.056, "conduction_edge": {"shift_eV": 0.009, "weight_kept_percent": 99, "on_the_dopant_percent": 0.6}, "valence_edge": {"shift_eV": -0.047, "weight_kept_percent": 99, "on_the_dopant_percent": 1.2}, "gap_between_the_cell's_filled_and_empty_bands_at_the_k_points_run_eV": 4.938, "dopant's_own_levels": [{"shell": "d", "lies": "in the conduction band", "mean_eV": 5.53, "range_eV": [5.19, 6.2], "filled_percent": 0, "on_the_dopant_percent": 67}], "energies_looked_at_eV": [-1.1, 8.4]}, "TASK, a meta-GGA made for band gaps": {"k_mesh": "6×6×6, shifted off Γ", "spin": "It was run without spin.", "outcome": "It gives no free carriers.", "undoped_gap_eV": 5.876, "gap_change_eV": 0.057, "conduction_edge": {"shift_eV": 0.007, "weight_kept_percent": 98, "on_the_dopant_percent": 0.6}, "valence_edge": {"shift_eV": -0.05, "weight_kept_percent": 99, "on_the_dopant_percent": 1.1}, "gap_between_the_cell's_filled_and_empty_bands_at_the_k_points_run_eV": 5.933, "conduction_band_at_the_level_that_one_electron_for_each_dopant_would_reach": {"slope_over_the_undoped_band's": 0.9, "at_each_pair_of_k_points": [0.87, 0.86, 0.95], "with_only_the_seven_nearest_put_down_to_the_array": 0.84, "with_the_array's_own_slowing": 0.71, "weight_kept_percent": 63, "on_the_dopant_percent": 16.0, "mostly_in_its_shell": "d", "on_the_replaced_atom_when_undoped_percent": 1.7}, "dopant's_own_levels": [{"shell": "d", "lies": "in the conduction band", "mean_eV": 6.24, "range_eV": [5.94, 6.73], "filled_percent": 0, "on_the_dopant_percent": 74}], "energies_looked_at_eV": [-1.1, 9.4]}, "LAK, a meta-GGA made for gaps and bonding": {"k_mesh": "6×6×6, shifted off Γ", "spin": "It was run without spin.", "outcome": "It gives no free carriers.", "undoped_gap_eV": 5.365, "gap_change_eV": 0.051, "conduction_edge": {"shift_eV": 0.003, "weight_kept_percent": 98, "on_the_dopant_percent": 0.7}, "valence_edge": {"shift_eV": -0.047, "weight_kept_percent": 99, "on_the_dopant_percent": 1.2}, "gap_between_the_cell's_filled_and_empty_bands_at_the_k_points_run_eV": 5.416, "dopant's_own_levels": [{"shell": "d", "lies": "in the conduction band", "mean_eV": 5.85, "range_eV": [5.54, 6.3], "filled_percent": 0, "on_the_dopant_percent": 71}], "energies_looked_at_eV": [-1.1, 8.9]}, "agreement": "The methods agree on the number of free carriers. At the undoped lattice the gap widens in HSE06, r²SCAN, TASK and LAK."}, "run_times": ["PBEsol relaxation of a doped cell in VASP, 6 runs (72 atoms): 152 to 332 s each on 8 vCPUs (Intel Xeon).", "r²SCAN relaxation of a doped cell in VASP (72 atoms): 473 s on 16 vCPUs (Intel Xeon).", "r²SCAN relaxation of a doped cell in VASP (72 atoms): 677 s on 32 vCPUs (AMD EPYC).", "r²SCAN stress of the doped cell in VASP (72 atoms): 778 s on 32 vCPUs (AMD EPYC).", "r²SCAN stress of the undoped cell in VASP (72 atoms): 501 s on 32 vCPUs (AMD EPYC).", "r²SCAN bands of the doped cell in VASP (72 atoms): 529 s on 32 vCPUs (AMD EPYC).", "r²SCAN bands of the undoped cell in VASP (72 atoms): 429 s on 32 vCPUs (AMD EPYC).", "TASK bands of the doped cell in VASP (72 atoms): 805 s on 32 vCPUs (AMD EPYC).", "TASK bands of the undoped cell in VASP (72 atoms): 455 s on 32 vCPUs (Intel Xeon).", "LAK bands of the doped cell in VASP (72 atoms): 969 s on 32 vCPUs (Intel Xeon).", "LAK bands of the undoped cell in VASP (72 atoms): 453 s on 32 vCPUs (Intel Xeon).", "HSE06 bands of the doped cell in VASP (72 atoms): 1,387 s on 32 vCPUs (Intel Xeon).", "HSE06 bands of the undoped cell in VASP (72 atoms): 1,860 s on 32 vCPUs (AMD EPYC)."]}